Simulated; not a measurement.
{"formula": "DyCo2In", "space_group": "Pmma", "property": "orbital make-up of the electronic states", "method": {"name": "r²SCAN, with Löwdin's projections of the states", "program": "our DFT code", "known_error": "In our tests on 61 crystals, our DFT code and VASP agreed within 0.05 eV on a centre and 1 point on a share nine times in ten, but another choice of orbitals often changes a share by 10 to 60% of itself, and typically moves a centre by 0.1 eV, or by 0.3 for an early metal's d and 0.7 for a metal's p."}, "notes": ["Our DFT code projects the states on free atoms' orbitals, made orthogonal by Löwdin's method, and our own script averages over energy, so counts and shares are approximate.", "A shell's centre is the mean energy of the middle 80% of its filled states, over all its element's atoms, and its marks are the means around their 10% and 90% points. Its count includes its share of the bonds, so a formally empty shell has one too.", "Energies are from the Fermi level, and states are counted down to −12 eV, or −17 for Dy 5d, In 5s and In 5p. A shell may have gaps between its marks, so its centre is a mean and needn't be a level. Weight in a distant band can pull a mark far out, and the centre too.", "Densities of states are of both spins, and are converged to about 5%, except beside narrow peaks and in dips. Those at the Fermi level are averaged over about 0.1 eV, so beside a steep edge they take in its tail.", "The rest of the states lies in shells that aren't named, such as most elements' outer s, or in no orbital, as between the atoms. Most metals' empty p shells aren't projected on, so their neighbours' counts and shares take in part of that weight.", "The d shell of Dy is wide enough to take in part of the neighbours' states, so its weight in the filled states and at the Fermi level can be too high.", "These states are calculated without spin–orbit coupling, which would split In 5p.", "The remaining notes are on the crystal's structure and ground state.", "Dy is calculated as trivalent, with its 4f electrons held in the core, so their moment and levels are left out. Its PAW file is pslibrary's, regenerated with an added f projector that was set by agreement with VASP.", "r²SCAN puts the magnetic metals Cr, Fe and Co too low in energy beside many of their compounds, so one that has been made can seem unstable, most of all where that element is among its competing phases.", "r²SCAN can give a metal moments that are too large, or that the real one lacks, and can choose the wrong order."], "caution": "The crystal's structure or ground state is in some doubt; see the notes after the results.", "structure": {"cell": {"a": 4.97, "b": 3.989, "c": 7.26}, "sites": [["Dy", "2e", 0.25, 0, 0.2893], ["Co", "2b", 0, 0.5, 0], ["Co", "2e", 0.25, 0, 0.917], ["In", "2f", 0.25, 0.5, 0.6476]], "relaxed_in": "r²SCAN", "starting_structure": "a calculated one from the Materials Project"}, "values": {"filled_shells": {"Dy 5d": {"electrons_per_atom": 2.3, "centre_eV": -2.5, "lower_mark_eV": -5.8, "upper_mark_eV": -0.4}, "Co 3d": {"electrons_per_atom": 7.7, "centre_eV": -2.75, "lower_mark_eV": -4.4, "upper_mark_eV": -1.1}, "In 5s": {"electrons_per_atom": 1.2, "centre_eV": -6.21, "lower_mark_eV": -8.1, "upper_mark_eV": -2.7}, "In 5p": {"electrons_per_atom": 2.4, "centre_eV": -2.77, "lower_mark_eV": -6.1, "upper_mark_eV": -0.7}}, "states_at_the_fermi_level_per_eV_per_atom": 0.55, "mean_states_per_eV_per_atom_in_ranges_from_the_fermi_level": {"−1.5 to 0 eV": 0.68, "−0.3 to 0 eV": 0.56, "0 to 0.3 eV": 0.66, "0 to 1.5 eV": 0.87}, "shares_at_the_fermi_level_percent": {"Co 3d": 56, "Dy 5d": 25, "In 5p": 10, "In 5s": 1, "the rest": 7}, "states_at_the_fermi_level_per_eV_per_atom_of_its_element": {"Dy 5d": 0.56, "Co 3d": 0.62, "In 5s": 0.021, "In 5p": 0.23}}, "ground_state": {"method": "r²SCAN", "program": "our DFT code", "energy_above_hull_meV_per_atom": 9, "magnetic_order_without_4f_moments": "antiferromagnetic", "kind_of_order_is_decided_in_this_method": false}, "notes_on_the_results": {"notes": ["Within 1.5 eV of the Fermi level the density of states, per eV and atom and averaged over about 0.1 eV, is highest (1.11) at +0.50 eV. Within 1.5 eV of the Fermi level it is lowest (0.54) at −0.05 eV.", "The remaining notes are on the crystal's structure and ground state.", "The magnetic order is undecided, since the lowest states are too close to rank with confidence."]}, "run_times": {"this_property": ["Our DFT code, r²SCAN single point with density of states (16 atoms, 189 k-points, 1,105-point k-mesh for the density of states, spin-polarised): 54 s on 16 vCPUs (AMD EPYC)."]}}